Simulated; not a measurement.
{"formula": "La6ScTe8", "space_group": "R-3", "property": "electric field gradients and quadrupole couplings", "method": {"name": "r²SCAN+rVV10", "program": "dft", "known_error": "In our tests on 74 crystals, none a known magnet or with a U, 83 quadrupole couplings lay typically 10% from the measured ones, but small ones can be far off, and in four salts with nearly degenerate d orbitals Fe's Mössbauer splittings were mostly 1.6 to 3 times too large."}, "notes": ["The gradients are for atoms at rest. Vzz is the tensor's principal value of largest size. A coupling is the size of eQVzz/h, for the isotope's tabulated quadrupole moment Q (Stone, IAEA, INDC(NDS)-0833, 2021). A site's number counts its element's sites in the structure's order.", "Spin–orbit coupling is left out, which can move the gradients at and beside Te. In our tests it moved some heavy elements' by next to nothing, and Bi's in Bi₂Se₃ by over half.", "The gradients are those of the magnetic state, whose order, uneven filling of the orbitals or slight distortion can give a site a gradient or an asymmetry that the structure's symmetry forbids. Where it makes a site's atoms differ, the largest is given. An NQR line leaves out the hyperfine field of that order, which would split it.", "The remaining notes are on the crystal's structure and ground state.", "r²SCAN+rVV10 can give a metal moments that are too large, or that the real one lacks, and can choose the wrong order."], "caution": "Some of these results are doubtful; see the notes after them.", "structure": {"cell": {"a": 9.449, "c": 19.276}, "sites": [["La", "18f", -0.0018, 0.385, 0.9196], ["Sc", "3a", 0, 0, 0], ["Te", "6c", 0, 0, 0.3285], ["Te", "18f", 0.0041, 0.2634, 0.0876]], "relaxed_in": "r²SCAN+rVV10", "starting_structure": "a calculated one from the Alexandria database"}, "values": {"sites": {"La": {"Vzz_1e21_V_per_m2": -4.02, "asymmetry": 0.36, "isotope": "139La", "quadrupole_coupling_size_MHz": 20.0, "highest_NQR_line_MHz": 4.24}, "Sc": {"Vzz_1e21_V_per_m2": 1.53, "asymmetry": 0.0, "Vzz_axis": "along c", "isotope": "45Sc", "quadrupole_coupling_size_MHz": 8.12, "highest_NQR_line_MHz": 1.74}, "Te1": {"Vzz_1e21_V_per_m2": null}, "Te2": {"Vzz_1e21_V_per_m2": 6.25, "asymmetry": 0.79}}}, "ground_state": {"method": "r²SCAN+rVV10", "program": "dft", "energy_above_hull_meV_per_atom": 86, "magnetic_order": "antiferromagnetic"}, "notes_on_the_results": {"notes": ["In 10²¹ V/m², Vzz comes out as +0.1 (asymmetry 0.00) at Te1. That isn't given as a value, since it changes much with the k-points.", "At La and Te2, a coarser mesh of k-points may change the gradient by up to a quarter, or by 0.04 × 10²¹ V/m² where it is small."]}, "run_times": {"this_property": ["r²SCAN+rVV10 single point with electric field gradients, 2 runs (30 atoms, spin-polarised): 2.4 min (81 k-points) and 6.7 min (108 k-points) on 16 vCPUs (Intel Xeon)."]}}